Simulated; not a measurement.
{"formula": "Cu3(AsF6)F6", "space_group": "Im-3m", "property": "Bader charges", "method": {"name": "r²SCAN, with Bader's analysis of the density", "program": "our DFT code", "known_error": "In our tests on over 100 crystals, our DFT code's and VASP's mean charges of an element differed by 0.01 e in the median, and by about 0.3 e at most, in perchlorates, where our DFT code's match a calculation with all the electrons."}, "notes": ["A Bader charge is not an oxidation state: in a salt it's usually smaller, and in an alloy it also counts how the atoms share the space.", "Our own script averages the atoms' charges, and gives any maximum of the density on a bond between two like atoms of a non-metal or metalloid to those atoms.", "Electrons between the atoms, as in an electride, count as an atom's unless the density has a maximum there.", "The remaining notes are on the crystal's structure and ground state.", "Without a U, r²SCAN can turn an insulating oxide or halide with moments into a metal.", "r²SCAN can give a metal moments that are too large, or that the real one lacks, and can choose the wrong order."], "structure": {"cell": {"a": 7.601}, "sites": [["Cu", "6b", 0, 0.5, 0.5], ["As", "2a", 0, 0, 0], ["F", "12d", 0.25, 0, 0.5], ["F", "12e", 0.2275, 0, 0]], "relaxed_in": "r²SCAN", "starting_structure": "a calculated one from the Materials Project"}, "values": {"mean_charges_e": {"Cu": 1.62, "As": 3.29, "F": -0.68}, "mean_basin_volumes_Å3": {"Cu": 8.0, "As": 5.0, "F": 14.5}}, "ground_state": {"method": "r²SCAN", "program": "our DFT code", "energy_above_hull_meV_per_atom": 53, "magnetic_order": "antiferromagnetic"}, "notes_on_the_results": {"notes": ["The basins leave out 8% of the cell, where the density is under 0.001 electrons per bohr³.", "The remaining notes are on the crystal's structure and ground state.", "The ground state's Fermi level lies about 0.2 eV below a gap of about 0.9 eV, with 2 holes between them for every 32 atoms."]}, "run_times": {"this_property": ["Our DFT code, r²SCAN single point with Bader charges (32 atoms, 500 k-points, spin-polarised): 42 s on 16 vCPUs (AMD EPYC)."]}}